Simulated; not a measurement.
{"formula": "Pb(OH)Cl", "space_group": "C2/m", "property": "Raman spectrum", "method": {"name": "harmonic modes at Γ, from force constants by displacements in r²SCAN+rVV10, and Born charges and Raman tensors by perturbation theory in r²SCAN, with Placzek's formula for a powder's areas at 532 nm and 300 K, off resonance", "program": "The DFT code, with our own scripts for the modes, their symmetries and their areas", "known_error": "In our tests on 40 insulators, half of 110 measured Raman lines were met within 1.4%, and nine in ten within 7%; the line of largest area was the one that is measured strongest in 8 of 10 crystals (whose spectra we took from memory), and no efficiency was set against a measured one."}, "notes": ["Strongest means of largest area. Widths aren't calculated, and a narrow line may stand taller.", "Only a few kinds of bond are examined in naming a mode's motion, so it may also stretch others.", "The vibrations are calculated without spin–orbit coupling, which can shift them with such heavy atoms.", "The remaining notes are on the crystal's structure and ground state.", "The gap in r²SCAN+rVV10 is typically 20 to 30% too narrow, by our tests.", "With spin–orbit coupling a gap in r²SCAN+rVV10 is usually too narrow, so it needn't be nearer the real one than the gap without."], "caution": "Some of these results are doubtful; see the notes after them.", "structure": {"cell": {"a": 10.811, "b": 3.996, "c": 7.202, "beta": 117.46}, "sites": [["Pb", "4i", 0.1716, 0, 0.2379], ["O", "4i", 0.2002, 0, 0.5875], ["H", "4i", 0.1177, 0, 0.6078], ["Cl", "4i", 0.4334, 0, 0.1928]], "relaxed_in": "r²SCAN+rVV10", "starting_structure": "a measured one from the Crystallography Open Database"}, "values": {"lines_allowed_by_symmetry": 12, "strongest_line_cm-1": 109, "strongest_line_percent_of_area": 24, "strongest_line_efficiency_1e-9_per_cm_per_sr": 350, "total_efficiency_1e-9_per_cm_per_sr": 1400, "lines": [{"frequency_cm-1": 46, "symmetry": "Ag", "area_percent_of_strongest": null, "kinetic_energy_and_motion": "Pb 96%"}, {"frequency_cm-1": 55, "symmetry": "Bg", "area_percent_of_strongest": 38, "kinetic_energy_and_motion": "Pb 99%"}, {"frequency_cm-1": 86, "symmetry": "Ag", "area_percent_of_strongest": 53, "kinetic_energy_and_motion": "Cl 87%"}, {"frequency_cm-1": 109, "symmetry": "Bg", "area_percent_of_strongest": 100, "kinetic_energy_and_motion": "Cl 99%"}, {"frequency_cm-1": 114, "symmetry": "Ag", "area_percent_of_strongest": 39, "kinetic_energy_and_motion": "Pb 72%, Cl 23%"}, {"frequency_cm-1": 138, "symmetry": "Ag", "area_percent_of_strongest": 85, "kinetic_energy_and_motion": "Cl 81%, Pb 17%"}, {"frequency_cm-1": 288, "symmetry": "Bg", "area_percent_of_strongest": 5, "kinetic_energy_and_motion": "O 96%; shifts OH groups"}, {"frequency_cm-1": 294, "symmetry": "Ag", "area_percent_of_strongest": 19, "kinetic_energy_and_motion": "O 90%; shifts OH groups"}, {"frequency_cm-1": 333, "symmetry": "Ag", "area_percent_of_strongest": 21, "kinetic_energy_and_motion": "O 90%; shifts OH groups"}, {"frequency_cm-1": 579, "symmetry": "Bg", "area_percent_of_strongest": 10, "kinetic_energy_and_motion": "H 97%; turns OH groups"}, {"frequency_cm-1": 742, "symmetry": "Ag", "area_percent_of_strongest": 11, "kinetic_energy_and_motion": "H 93%; turns OH groups"}, {"frequency_cm-1": 3721, "symmetry": "Ag", "area_percent_of_strongest": 30, "kinetic_energy_and_motion": "H 94%; stretches O–H"}], "optical_modes_by_where_symmetry_allows_them": {"Raman": "8Ag + 4Bg", "infrared": "3Au + 6Bu"}, "mean_electronic_permittivity": 4.32}, "ground_state": {"method": "r²SCAN+rVV10", "program": "dft", "energy_above_hull_meV_per_atom": 0, "magnetic_order": "none"}, "notes_on_the_results": {"notes": ["Its lines under 50 cm⁻¹ aren't counted among the strongest, in the shares or in the efficiencies. They lie close to the laser's own line, and their areas go nearly as the inverse square of an unsure frequency. As calculated, and in percent of the strongest line above 50 cm⁻¹, the area is 41 at 46 cm⁻¹.", "The line at 138 cm⁻¹ is 85% as strong as the strongest, so a small error could make them change places.", "A separate calculation of its harmonic spectrum, by frozen waves, found no imaginary mode at its own wavevectors."]}, "run_times": {"this_property": ["r²SCAN+rVV10 finite-difference Γ-point phonons with their ground state (8 atoms, 72 k-points): 35 s on 16 vCPUs (AMD EPYC).", "r²SCAN DFPT permittivity and Born charges with their ground state (8 atoms, 72 k-points, further k-points of its own for the field's response): 13 s on 16 vCPUs (AMD EPYC).", "r²SCAN DFPT Raman tensors and χ⁽²⁾ with their ground state (8 atoms, 48 k-points, 196-point k-mesh for the density and further k-points of its own for the field's response): 7 s on one H100 GPU.", "Together these used 13 vCPU-minutes and 7 s of an H100."]}}